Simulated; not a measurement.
{"formula": "Sr4Ta3O10", "space_group": "I4/mmm", "property": "relaxed structure and formation energy", "method": {"name": "r²SCAN", "program": "dft", "known_error": "On oxides and halides in our tests, it missed measured formation enthalpies by 0.07 eV per atom and volumes by 1% on average. Its competing phases and elements may have used any of our builds. Put on one zero, their energies agreed within 0.13 meV per atom in nine of ten, but about one magnetic run in fifty ended in another state."}, "notes": ["A learned potential took the relaxation's first steps, and DFT finished it. No distortion of lower symmetry was looked for, except any that an order of spins or orbitals brings, so the crystal may be unstable against one.", "The values with spin–orbit coupling rest on a further run, with no atom moved. All the others leave it out.", "The hull is built from a list of measured and predicted phases of these elements, in the same method. Most of those were relaxed by a learned potential and then loosely by DFT, which in a few left the potential's cell as it was.", "In our tests the cohesive energies of 22 transition metals missed by 0.4 eV per atom on average, and a compound carries its elements' errors in proportion.", "The states at the Fermi level are averaged over about 0.1 eV.", "A label such as Sr1 counts that element's sites, in the structure's order.", "The formation energy is relative to fcc Sr (ferromagnetic in r²SCAN, unlike the real metal; the moments lower that metal by about 8 meV per Sr atom), bcc Ta and O₂ molecules.", "Our list of phases has no other structure of this formula, so none was compared."], "structure": {"cell": {"a": 4.032, "c": 28.662}, "sites": [["Sr", "4e", 0, 0, 0.2964], ["Sr", "4e", 0, 0, 0.4313], ["Ta", "2a", 0, 0, 0], ["Ta", "4e", 0, 0, 0.1407], ["O", "4c", 0, 0.5, 0], ["O", "4e", 0, 0, 0.0708], ["O", "4e", 0, 0, 0.2118], ["O", "8g", 0, 0.5, 0.1403]], "relaxed_in": "r²SCAN", "before_relaxation": {"source": "a calculated one from the Open Quantum Materials Database", "space_group": "I4/mmm", "cell": {"a": 4.031, "c": 28.656}, "sites": [["Sr", "4e", 0, 0, 0.2961], ["Sr", "4e", 0, 0, 0.4308], ["Ta", "2a", 0, 0, 0], ["Ta", "4e", 0, 0, 0.1411], ["O", "4c", 0, 0.5, 0], ["O", "4e", 0, 0, 0.0709], ["O", "4e", 0, 0, 0.2126], ["O", "8g", 0, 0.5, 0.1406]]}}, "values": {"formation_energy_eV_per_atom": -3.103, "energy_above_hull_meV_per_atom": 77, "cohesive_energy_eV_per_atom": 6.6, "band_gap_eV": 0.0, "states_at_fermi_level_per_eV_per_atom": 0.23, "unenhanced_sommerfeld_coefficient_mJ_per_K2_per_mol_of_atoms": 0.53, "density_g_per_cm3": 7.51, "volume_Å3_per_atom": 13.7, "magnetic_order": "none", "formation_energy_with_spin_orbit_eV_per_atom": -3.103, "band_gap_with_spin_orbit_eV": 0.0, "states_at_fermi_level_with_spin_orbit_per_eV_per_atom": 0.22, "dimensions_of_bonding": 3, "is_polar": false, "nearest_neighbours_Å": {"Ta–O": 2.0, "Sr–O": 2.42}, "neighbours": {"Sr1": "9 O (1 at 2.42, 4 at 2.71 and 4 at 2.86 Å)", "Sr2": "12 O (4 at 2.82, 4 at 2.85 and 4 at 2.88 Å) [SrO₁₂ cuboctahedron]", "Ta1 and Ta2": "6 O at 2.00 to 2.04 Å [TaO₆ octahedron]", "O1, O2 and O4": "2 Ta at 2.00 to 2.03 Å (179 to 180° apart) and 4 Sr at 2.71 to 2.88 Å", "O3": "1 Ta at 2.04 Å and 5 Sr (1 at 2.42 and 4 at 2.86 Å)"}, "shortest_distances_of_other_pairs_Å": {"Sr–Ta": 3.37, "Sr–Sr": 3.87}, "lowest_mixture_of_other_formulas": [{"formula": "Sr4Ta2O9", "space_group": "P2_1/c", "share_of_atoms": 0.588, "formation_energy_eV_per_atom": -3.276, "structure_is_from": "Alexandria"}, {"formula": "Sr5Ta4O15", "space_group": "P-3c1", "share_of_atoms": 0.377, "formation_energy_eV_per_atom": -3.329, "structure_is_from": "the Materials Project"}, {"formula": "Ta", "space_group": "P-42_1m", "share_of_atoms": 0.035, "formation_energy_eV_per_atom": -0.01, "lies_below_the_elements_reference": true, "structure_is_from": "the Materials Project"}], "energy_above_that_mixture_meV_per_atom": 77}, "notes_on_the_results": {"notes": ["Through its 9 O, Sr1 shares faces with 5 Sr and 4 Ta, edges with 4 Sr, and corners with 8 Sr and 1 Ta. Through its 12 O, Sr2 shares faces with 6 Sr and 8 Ta, and corners with 12 Sr. Through its 6 O, Ta1 shares faces with 8 Sr, and corners with 6 Ta (Ta–O–Ta 180°). Through its 6 O, Ta2 shares faces with 8 Sr, and corners with 1 Sr and 5 Ta (Ta–O–Ta 179 to 180°).", "No lower state came from starting with parallel or opposed spins."]}, "run_times": {"relaxation_and_ground_state": ["The learned potential PET-MAD, first guess at the structure, which DFT may not use (17 atoms): 14 s on 4 vCPUs (AMD EPYC).", "r²SCAN single point, 10 runs (17 atoms): from 9 s (81 k-points, light settings) to 19 s (400 k-points) on 4 vCPUs (AMD EPYC), summing to 2.1 min.", "r²SCAN single point, 4 runs (34 atoms, spin-polarised, light settings): from 11 s (50 k-points) to 24 s (100 k-points) on 16 vCPUs (AMD EPYC), summing to 62 s.", "r²SCAN relaxation, 2 runs (17 atoms): 13 s (243 k-points, 5 steps) and 19 s (400 k-points, 7 steps) on 16 vCPUs (AMD EPYC).", "r²SCAN single point with band energies (17 atoms, 200 k-points, bands at 106 k-points): 13 s on 16 vCPUs (AMD EPYC).", "r²SCAN single point with density of states (17 atoms, 81 k-points, 648-point k-mesh for the density of states): 14 s on 16 vCPUs (AMD EPYC).", "r²SCAN+SOC single point with density of states (17 atoms, 81 k-points, 648-point k-mesh for the density of states): 31 s on 16 vCPUs (AMD EPYC).", "Together these used 50 vCPU-minutes."]}}